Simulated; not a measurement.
{"formula": "NbCo2Ir", "space_group": "Cmcm", "property": "altermagnetism and spin splitting", "method": {"name": "r²SCAN", "program": "dft", "known_error": "Its classing of a given order agreed with a second analysis for all 137 antiferromagnets in our tests, so it is as sure as the calculated order and structure."}, "notes": ["The values leave out spin–orbit coupling.", "The remaining notes are on the crystal's structure and ground state.", "r²SCAN puts the magnetic metals Cr, Fe and Co too low in energy beside many of their compounds, so one that has been made can seem unstable, most of all where that element is among its competing phases.", "r²SCAN can give a metal moments that are too large, or that the real one lacks, and can choose the wrong order."], "structure": {"cell": {"a": 5.397, "b": 9.097, "c": 4.303}, "sites": [["Nb", "4c", 0, 0.1633, 0.25], ["Co", "8g", 0.241, 0.4184, 0.25], ["Ir", "4c", 0, 0.6585, 0.25]], "relaxed_in": "r²SCAN", "starting_structure": "a calculated one from the Open Quantum Materials Database"}, "values": {"is_altermagnet": false, "largest_spin_moment_within_a_sphere_μB": 1.38, "best_other_order_less_best_altermagnet_meV_per_magnetic_atom": -8.7}, "ground_state": {"method": "r²SCAN", "program": "dft", "energy_above_hull_meV_per_atom": 13, "magnetic_order": "antiferromagnetic"}, "notes_on_the_results": {"notes": ["In the calculated order, spins are opposed in all of the Co–Co pairs at 2.61 Å and in all at 2.80 Å. The real crystal's pattern can be another.", "It isn't an altermagnet, since a translation takes one spin's atoms to the other's, which makes the two spins' bands the same at every k-point. Of the orders that were searched, the best altermagnet lies 8.7 meV per Co higher. That compares the best order of each sort on the structure and k-points of the search's rougher runs, and so leaves out what each gains by relaxing."]}}